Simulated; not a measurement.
{"formula": "Ni3Sn2S2", "space_group": "R-3m", "property": "Mössbauer parameters", "of": {"nucleus": "119Sn"}, "method": {"name": "r²SCAN", "program": "dft", "known_error": "In our tests its isomer shifts missed 27 measured ones by 0.12 mm/s on average, and its splittings were typically a quarter off, and too large for tin(II)."}, "notes": ["The parameters are for atoms at rest. The splitting has the sign of eQVzz, for the excited nucleus's tabulated quadrupole moment Q of −132 mb (Stone, IAEA, INDC(NDS)-0833, 2021). A site's number counts its element's sites in the structure's order.", "The isomer shift is against CaSnO₃ or SnO₂, from the density at the nucleus by a straight line that is fitted to measured shifts. How well it ranks similar crystals hasn't been tested.", "Spin–orbit coupling is left out, which can move the gradients at and beside Sn. In our tests it moved some heavy elements' by next to nothing, and Bi's in Bi₂Se₃ by over half."], "values": {"sites": {"Sn1": {"isomer_shift_mm_per_s": 2.45, "quadrupole_splitting_mm_per_s": 2.23, "Vzz_1e21_V_per_m2": -26.8, "asymmetry": 0, "Vzz_axis": "along c"}, "Sn2": {"isomer_shift_mm_per_s": 2.63, "quadrupole_splitting_mm_per_s": -2.53, "Vzz_1e21_V_per_m2": 30.6, "asymmetry": 0, "Vzz_axis": "along c (towards a neighbouring S)"}}, "mean_isomer_shift_mm_per_s": 2.54}, "structure": {"cell": {"a": 5.503, "c": 13.048}, "sites": [["Ni", "9d", 0.5, 0, 0.5], ["Sn", "3a", 0, 0, 0], ["Sn", "3b", 0, 0, 0.5], ["S", "6c", 0, 0, 0.2794]], "relaxed_in": "r²SCAN", "starting_structure": "a measured one from the Crystallography Open Database"}, "ground_state": {"method": "r²SCAN", "program": "dft", "energy_above_hull_meV_per_atom": 0, "magnetic_order": "none"}, "notes_on_the_results": {"notes": ["By Löwdin's projections, Sn1's valence shell holds 1.67 s and 2.47 p electrons, of which the p orbital along the axis of Vzz holds 1.05 electrons, and the two across it 0.71 each on average; Sn2's valence shell holds 1.71 s and 2.43 p electrons, of which the p orbital along the axis of Vzz holds 0.55 electrons, and the two across it 0.94 each on average. These counts move charge from anions to cations, so they compare only between sites with like neighbours, and to about 0.03 electron. They can explain a change of tens of percent in a gradient, but no smaller one. In a few test crystals an s electron was worth about +3.6 mm/s of shift, and a p electron −0.4."]}, "run_times": {"this_property": ["r²SCAN single point with electric field gradients (7 atoms, 15×15×15 k-mesh): 7 s on 16 vCPUs (AMD EPYC).", "r²SCAN single point with electric field gradients (7 atoms, 12×12×12 k-mesh): 12 s on 4 vCPUs (AMD EPYC).", "r²SCAN single point (7 atoms, 9×9×9 k-mesh): 22 s on 4 vCPUs (AMD EPYC).", "Together these used 4.1 vCPU-minutes."]}}